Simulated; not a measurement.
{"formula": "MgTiN2", "space_group": "Pnma", "property": "Seebeck coefficient against doping and temperature", "of": {"carriers": "holes"}, "method": {"name": "Boltzmann equation at a constant relaxation time, on HSE06's bands with spin–orbit coupling, as our own script fitted them to its levels and r²SCAN's", "program": "The DFT code and BoltzTraP2 26.3.1", "known_error": "In our tests on 16 doped crystals with gaps under 1 eV in r²SCAN, it missed 66 measured coefficients by 20 μV/K in the median, and nine in ten by under 70."}, "notes": ["BoltzTraP2 interpolated the bands from 211 k-points that symmetry leaves distinct, and misses further points near the edges by about 1 meV.", "Each mass is that of one parabolic band with as many holes and the same conductivity or Seebeck coefficient.", "The values without an axis are for grains of all orientations side by side.", "While one sign of carrier conducts, the coefficient depends on how the relaxation time changes with energy, and not on its length. The second set of values has scattering in proportion to the density of states, which in doped crystals missed measurements by more, nearly always falling short, and sometimes had the wrong sign.", "The highest power factor is sought among the dopings of 10¹⁷ to 10²¹ per cm³ that give the coefficient the carriers' own sign, and leave the Fermi level within 0.5 eV of the gap.", "Doping only moves the Fermi level in the static crystal's bands, which is crude at 10²¹ per cm³. Phonon drag and polarons are left out, and whether the crystal can be so doped or so heated isn't calculated."], "caution": "Some of these results are doubtful; see the notes after them.", "structure": {"cell": {"a": 6.073, "b": 4.258, "c": 7.077}, "sites": [["Mg", "4c", 0.0839, 0.25, 0.1198], ["Ti", "4c", 0.0772, 0.25, 0.6282], ["N", "4c", 0.4031, 0.25, 0.64], ["N", "4c", 0.4294, 0.25, 0.1117]], "relaxed_in": "r²SCAN", "starting_structure": "a calculated one from the Materials Project"}, "values": {"net_doping_per_cm3": [1e+18, 1e+19, 1e+20, 1e+21], "seebeck_coefficient_microvolt_per_K": {"300 K": [395, 205, 66, null], "600 K": [487, 292, 120, null], "900 K": [542, 345, 163, null]}, "seebeck_coefficient_with_scattering_by_density_of_states_microvolt_per_K": {"300 K": [344, 161, 40, null], "600 K": [435, 241, 80, null], "900 K": [487, 291, 114, null]}, "seebeck_coefficient_by_axis_microvolt_per_K": {"a": {"300 K": [395, 205, 65, null], "600 K": [486, 291, 120, null], "900 K": [541, 344, 162, null]}, "b": {"300 K": [395, 206, 66, null], "600 K": [487, 292, 121, null], "900 K": [543, 346, 164, null]}, "c": {"300 K": [394, 204, 65, null], "600 K": [485, 290, 119, null], "900 K": [540, 343, 161, null]}}, "conductivity_over_relaxation_time_1e18_per_ohm_m_s": {"300 K": [0.072, 0.71, 6.7, null], "600 K": [0.069, 0.68, 6.5, null], "900 K": [0.066, 0.66, 6.3, null]}, "conductivity_over_relaxation_time_by_axis_1e18_per_ohm_m_s": {"a": {"300 K": [0.035, 0.35, 3.2, null], "600 K": [0.033, 0.33, 3.1, null], "900 K": [0.032, 0.32, 3.0, null]}, "b": {"300 K": [0.14, 1.4, 13, null], "600 K": [0.13, 1.3, 13, null], "900 K": [0.13, 1.3, 12, null]}, "c": {"300 K": [0.042, 0.41, 3.8, null], "600 K": [0.039, 0.39, 3.7, null], "900 K": [0.037, 0.37, 3.5, null]}}, "undoped_seebeck_coefficient_microvolt_per_K": {"900 K": 281}, "undoped_seebeck_coefficient_with_scattering_by_density_of_states_microvolt_per_K": {"900 K": 716}, "undoped_seebeck_coefficient_by_axis_microvolt_per_K": {"a": {"900 K": 184}, "b": {"900 K": 241}, "c": {"900 K": 560}}, "undoped_conductivity_over_relaxation_time_1e18_per_ohm_m_s": {"900 K": 0.00021}, "undoped_conductivity_over_relaxation_time_by_axis_1e18_per_ohm_m_s": {"a": {"900 K": 0.00011}, "b": {"900 K": 0.00042}, "c": {"900 K": 9.8e-05}}, "undoped_carriers_of_each_sign_per_cm3": {"900 K": 2000000000000000.0}, "fermi_level_below_the_valence_band_top_eV": {"300 K": [-0.05, 0.02, 0.16, null], "600 K": [-0.16, -0.04, 0.14, null], "900 K": [-0.29, -0.11, 0.12, null]}, "conductivity_mass_in_electron_masses": {"300 K": [0.39, 0.39, 0.42, null], "600 K": [0.41, 0.41, 0.43, null], "900 K": [0.43, 0.43, 0.45, null]}, "seebeck_mass_in_electron_masses": {"300 K": [0.46, 0.47, 0.48, null], "600 K": [0.47, 0.48, 0.49, null], "900 K": [0.49, 0.49, 0.5, null]}, "highest_power_factor_over_relaxation_time_1e10_W_per_m_K2_s": {"300 K": 3.4, "600 K": 9.5, "900 K": 17}, "doping_at_that_power_factor_per_cm3": {"300 K": 3e+19, "600 K": 8e+19, "900 K": 2e+20}, "seebeck_coefficient_at_that_power_factor_microvolt_per_K": {"300 K": 129, "600 K": 135, "900 K": 135}, "gap_of_these_bands_eV": 1.65}, "ground_state": {"method": "r²SCAN", "program": "dft", "energy_above_hull_meV_per_atom": 36, "magnetic_order": "none"}, "notes_on_the_results": {"notes": ["The bands are r²SCAN's, corrected by a fit to HSE06's own levels at 40 k-points. Near the edges the fit misses a point that is left out of it by about 1 meV, on average.", "The bands have a gap of 1.65 eV, against a gap of 0.93 eV in r²SCAN with spin–orbit coupling.", "Within 0.3 eV of their top, the valence bands have maxima at Γ (one valley).", "The undoped values hang on the gap, and the coefficient above all on the assumption that electrons and holes have the same relaxation time. At 900 K they hold only for a perfect crystal, since a real one's defects can outnumber so few carriers. At 900 K the coefficient can be tens of μV/K off, since the sums count no state over 18 kT from the Fermi level. At 300 and 600 K the gap is too wide for the sums to give them.", "A null Seebeck coefficient at one doping is where the Fermi level would lie over 0.5 eV beyond the gap, which wasn't calculated.", "The remaining notes are on the crystal's structure and ground state.", "The crystal lies 36 meV per atom above another structure of this formula, one from the Materials Project in space group R-3m.", "At its size, the gap in r²SCAN is typically 20 to 40% too narrow, by our tests, and can be under half the real one."]}, "run_times": {"this_property": ["r²SCAN+SOC single point with band energies, 6 runs (16 atoms, 96 k-points): from 12 s (bands at 4 k-points) to 32 s (bands at 97 k-points) on 16 vCPUs (AMD EPYC), summing to 2.0 min.", "Gaussian-process model of a hybrid's correction to the bands, 3 runs: 1 s each on 4 vCPUs (Intel Xeon), summing to 3 s.", "HSE06+SOC single point with band energies, 2 runs (16 atoms, 24 k-points, light settings): 65 s (bands at 12 k-points) and 95 s (bands at 18 k-points) on 16 vCPUs (AMD EPYC).", "BoltzTraP2, band interpolation and Boltzmann transport (16 atoms, 8 bands, 211 irreducible k-points): 9 s on 4 vCPUs (Intel Xeon).", "BoltzTraP2, band interpolation and search for valleys (16 atoms, 8 bands, 211 irreducible k-points): 7 s on 4 vCPUs (Intel Xeon).", "Together these used 76 vCPU-minutes."]}}